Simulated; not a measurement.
{"formula": "CaO", "space_group": "Fm-3m", "property": "an insulator's optical gap, which is its quasiparticle gap less the exciton's binding", "method": {"name": "G₀W₀ with the Bethe–Salpeter equation, starting from the crystal as relaxed in r²SCAN", "program": "dft", "as_run": ["Optical gap by G₀W₀ and the Bethe–Salpeter equation, in the DFT code, from r²SCAN's states on its structure from r²SCAN. Spin–orbit coupling, phonons and the ions' screening are left out."], "by_quantity": ["optical gap: G₀W₀ and the Bethe–Salpeter equation, for the lowest exciton, which may be dark or indirect; estimated for the indirect exciton, with the direct one at 6.37 eV"], "in_general": "The lowest singlet exciton's binding energy is taken off G₀W₀'s gap from r²SCAN, which copper can make 1 eV too low. Spin–orbit coupling, phonons and the ions' screening are left out. The result missed 45 measured optical gaps above 3 eV by 0.4 eV on average, against HSE06's 0.8. It was 0.3 eV too high in d⁰ and f⁰ oxides under 5 eV, probably partly because our basis is incomplete, and averaged 0.3 too low above 5 eV. The DFT code calculates the quasiparticle levels and solves the equation. Our own scripts extrapolate both in k-points and basis, subtract the binding from the gap, and use the Wannier–Mott formula for an exciton that is too wide.", "caveats": ["No parameter was fitted to measurement, but r²SCAN is G₀W₀'s usual start here because it came nearest to measured gaps in tests, which may have included this crystal."]}, "notes": ["Optical gap by G₀W₀ and the Bethe–Salpeter equation, in the DFT code, from r²SCAN's states on its structure from r²SCAN. Spin–orbit coupling, phonons and the ions' screening are left out."], "structure": {"cell": {"a": 4.795}, "sites": [["Ca", "4a", 0, 0, 0], ["O", "4b", 0.5, 0.5, 0.5]], "relaxed_in": "r²SCAN", "starting_structure": "a measured one from the Crystallography Open Database"}, "values": {"optical_gap_by_G₀W₀_and_the_Bethe–Salpeter_equation_in_eV": "5.92 (estimated for the indirect exciton, with the direct one at 6.37 eV)", "energy_of_the_lowest_direct_exciton_by_G₀W₀_and_the_Bethe–Salpeter_equation_in_eV": 6.37, "excess_of_the_least_direct_gap_over_the_band_gap_by_G₀W₀_before_the_exciton_in_eV": 0.45, "binding_energy_of_the_exciton_that_the_optical_gap_counts_in_eV": 0.53, "band_gap_by_G₀W₀_before_the_exciton_in_eV": 6.45, "is_found_to_have_a_dark_or_weak_lowest_exciton_with_no_bright_line_within_0.4_eV_(counted_as_no_if_its_brightness_isn't_calculated)": false}, "notes_on_the_results": {"notes": ["Band gap by G₀W₀: 6.45 eV, indirect, from Γ to X. The least direct gap is 6.90 eV, at X.", "On r²SCAN's bands, all moved by one shift, the equation binds the lowest singlet exciton by 0.59 eV below the least direct gap, with an electronic permittivity of 3.24 in the random-phase approximation, after numerical corrections to the 0.60 and 0.59 eV that meshes of 1000 and 1728 k-points give. On G₀W₀'s own levels, by a run on a coarse mesh, that becomes 0.53 eV.", "The lowest singlet (3 states alike) is dark, with an oscillator strength under 0.0001 per nm³. It sets the optical gap all the same, since it can still absorb a little, by itself or with a phonon. The first bright line lies about 8.5 meV above it.", "Optical gap: 5.92 eV, with a numerical error of about 0.06 eV. That is an estimate of the indirect exciton's energy. Only the direct exciton is calculated, which lies at 6.37 eV, and the indirect one is taken to be bound as strongly. A compact exciton gains less from an indirect gap, so the real edge may lie somewhat higher. Light makes an indirect exciton only with a phonon, so absorption begins weakly."], "on_the_method": {"caveats": ["Optical gap: 5.92 eV, with a numerical error of about 0.06 eV. That is an estimate of the indirect exciton's energy."], "uncertainty_of_the_calculation": {"optical gap": "0.06 eV"}}}, "run_times": {"this_calculation": ["G₀W₀@r²SCAN quasiparticle energies with their ground state, 6 runs (2 atoms): from 1 s (16 k-points, 71 bands, 100 eV screening cutoff) to 34 s (16 k-points, 928 bands, 600 eV screening cutoff) on 4 vCPUs (Intel Xeon), summing to 81 s.", "r²SCAN single point with band energies, 4 runs (2 atoms): from 1 s (11×11×11 k-mesh, bands at 1 k-point) to 4 s (11×11×11 k-mesh, bands at 53 k-points) on 4 vCPUs (Intel Xeon), summing to 8 s.", "r²SCAN DFPT permittivity and Born charges with their ground state (2 atoms, 432 k-points): 10 s on 4 vCPUs (Intel Xeon).", "BSE@r²SCAN singlet and triplet excitons with their ground state and RPA screening, 5 runs (2 atoms): from 3 s (6×6×6 k-mesh, 3 valence and 6 conduction bands, 72 empty bands in the screening, 110 eV screening cutoff) to 3.9 min (12×12×12 k-mesh, 3 valence and 2 conduction bands, 22 empty bands in the screening, 50 eV screening cutoff) on 16 vCPUs, summing to 4.4 min.", "BSE@G₀W₀@r²SCAN singlet exciton with its quasiparticle energies and ground state (2 atoms, 10×10×10 k-mesh, 3 valence and 2 conduction bands, 63 empty bands in the screening, 100 eV screening cutoff): 1.9 min on 16 vCPUs (AMD EPYC).", "Together these used 1.8 vCPU-hours."]}}